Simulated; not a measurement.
{"film": "amorphous InGaZnO₄", "defect": "one added H", "method": "Plane-wave PAW DFT in VASP 6.6.1, with the potentials In_d, Ga_d_GW, Zn, O and H, at 450 eV, in a periodic amorphous cell of about 72 metal atoms, made self-consistent at the one k-point (¼, ¼, ¼). Each run begins with a rough one in PBEsol, which in a charged cell gives a BRMIX warning, as it starts from neutral atoms. Every run is a single point at a structure that r²SCAN relaxed in our DFT code, in a cell that a learned potential had quenched. A defect's structure is a minimum from a search about one site. It needn't be the lowest there, nor its charge the stable one. The cell has one defect for about 100 O, and a uniform background cancels any charge. Its O are matched to the perfect film's by the least movement, which also names any vacant site, and a distance from the defect is from the nearest of that site and its H. r²SCAN and LAK are meta-GGAs, and HSE06 is a screened hybrid. A shift is a core electron's binding energy, as XPS sees it, less its element's mean in the perfect cell. An initial-state shift has no hole, and is that of the depth of r²SCAN's 1s level, for the metals too. A shift with the hole comes from the cost in total energy of taking an electron from one atom's O 1s, In 3d, Ga 2p or Zn 2p shell and out of the cell, while the valence electrons relax, without spin, and the atoms and the other core electrons are held. That cost less the 1s level's depth is set against its mean over eight O, or two atoms of that metal, drawn at random from the perfect cell, and the difference is added to the initial-state shift. A defect's cell is aligned with the perfect one on the levels of the half of the atoms that lie furthest from the defect. The atoms described are any hydroxyl's O, the nearest metal to any H on metal and, where electrons are trapped, the nearby metal or pair of metals whose spheres gain most s electrons in r²SCAN. Beside an H, those must also match the metals that hold the electrons in our DFT code. If that leaves no O or no metal, the most changed one is added, which is that within 4 Å whose 1s level the defect moves most, up or down. In, Ga and Zn count as bonded to O within 2.65, 2.35 and 2.5 Å, and to H within 2.45, 2.2 and 2.25, and H to O within 1.3.", "film's_making": "The film is modelled by 8 cubic, periodic and stoichiometric cells of 168 atoms, with no surface and no hydrogen of their own. A learned potential cooled each from a melt, at 10 K/ps from 1,900 to 700 K, at no pressure. r²SCAN relaxed the cells to zero pressure, though a cube keeps a shear stress of about 1 GPa, and aged them: it put a vacancy (neutral, and +2) or a proton at each O, or a hydride beside each metal atom, relaxed, undid that and relaxed again, and kept any form that was over 0.04 eV lower with no O–O or metal–metal bond. A wider search can still find lower ones. A sputtered or ALD film isn't made so, and its structure may differ.", "known_errors": "An initial-state shift can have the wrong sign beside a defect: in our first 450 or so defects, r²SCAN's hole added 0.4 to 1.0 eV at a hydroxyl, and took 0.3 to 1.0 eV from a metal with trapped electrons, 0.2 ± 0.1 from a hydride's metal and 0.1 ± 0.2 from an O beside a vacancy. Beside a charged defect that was alone, with no free carriers, the shifts would be roughly 0.2 eV higher for each positive charge and lower for each negative one, which can be 100% of them, and that isn't added. The few drawn atoms leave the zero of the shifts with a hole unsure by about 0.04 eV, or 8% of a shift of 0.5 eV. In five defects' cells, a cutoff of 600 eV or four k-points moved r²SCAN's shifts by at most 0.01 eV, or 2% of their mean size. Between gases, such shifts were within about 5% of those of PySCF with all electrons, though each metal had only two or three gases. No larger cell was tried, and no second code has repeated a film.", "lab_check": "Against hydroxyls' measured O 1s shifts in eight crystalline hydroxides and oxyhydroxides, r²SCAN's were 14% (0.16 eV) off on average, mostly too small, which passes our bar of 25%. LAK's and HSE06's were 12% off. In amorphous InGaZnO₄, ZnGa₂O₄ and ZnAl₂O₄, seven separations of O 1s from a metal's line, less the same in that metal's own oxide, were 92% (0.23 eV) off in r²SCAN, which misses that bar, though the sources themselves scatter by 0.1 to 0.3 eV. The shifts of metal–metal bonds in GaSe and InSe had the right sign and were 33% too small, but are too few for a test. No shift at a vacancy or a hydride was checked.", "series": "XPS shifts: added H atoms in amorphous InGaZnO₄", "cell": {"name": "cell 5, site 74", "atoms_with_no_defect": "In24 Ga24 Zn24 O96", "side_Å": 12.84, "film's_density_g/cm³": 5.84}, "charge": "−1", "hydrogen_is": "H on metal", "atoms_within_4_Å_of_the_defect_or_described_below,_by_their_numbers_in_this_cell,_xyz_in_Å": "H 168: 0.00 0.00 0.00; Ga 29: -1.64 0.13 -0.13; Zn 49: 0.94 -1.40 0.24; O 141: -1.47 0.80 1.66; O 91: -1.52 -0.99 -1.73; O 75: 0.80 1.80 -1.58; O 107: 2.47 -0.39 -0.63; O 133: -0.58 -2.40 1.03; Zn 62: 0.17 1.74 2.17; O 162: -2.32 1.62 -1.01; O 165: 1.90 1.91 1.34; Ga 45: 2.04 0.46 -2.24; Zn 60: -1.78 -1.13 2.38; O 137: -2.96 -1.12 0.54; Ga 27: 1.72 2.71 -0.27; Zn 67: -0.94 1.82 -2.50; O 74: 1.06 -2.77 -1.35; O 127: 1.99 -1.65 2.09; Zn 50: -0.08 -1.96 -2.74; In 10: -2.07 -2.79 -0.57; O 83: 0.98 0.40 3.38; In 14: 2.93 0.29 2.07; O 108: 1.01 -0.42 -3.48; Zn 59: 3.02 -2.28 -1.25", "about_this_form": ["This form came from a search for H on metal, which usually isn't the lowest at this charge: in r²SCAN a hydroxyl beside a metal–metal bond is often lower."], "atoms": [{"line": "O 1s of atom 91", "is": "the most changed O within 4 Å", "neighbours_(and_how_many_O_each_metal_has)": "Zn at 1.93 Å (4 O), Ga at 1.96 Å (4 O), Zn at 2.01 Å (5 O), In at 2.21 Å (6 O)", "from_the_defect_Å": 2.51, "in_the_perfect_film": "Ga at 1.85 Å (4 O), Zn at 1.98 Å (4 O), Zn at 2.04 Å (5 O), In at 2.25 Å (6 O)", "moved_from_there_Å": 0.11, "initial-state_shift_in_r²SCAN_eV": -0.42, "of_which_the_change_from_the_perfect_film_eV": -0.43, "shift_with_the_hole_eV": {"r²SCAN": -0.52, "LAK": -0.57, "HSE06": -0.55}}, {"line": "Ga 2p of atom 29", "is": "the nearest metal to an H on metal", "neighbours": "O at 1.86, 1.92, 1.94 and 1.96 Å; H at 1.65 Å; nearest metal Zn at 2.81 Å", "from_the_defect_Å": 1.65, "in_the_perfect_film": "O at 1.81, 1.82, 1.85 and 1.87 Å; nearest metal Zn at 2.86 Å", "moved_from_there_Å": 0.2, "initial-state_shift_in_r²SCAN_eV": -0.28, "of_which_the_change_from_the_perfect_film_eV": -0.23, "shift_with_the_hole_eV": {"r²SCAN": -0.44, "LAK": -0.47, "HSE06": -0.47}}], "other_atoms_within_4_Å": {"columns": "the atom (and its neighbours), its distance from the defect in Å, its initial-state shift in r²SCAN, and the change in that from the perfect film, in eV", "rows": ["Zn 49 (4 O and 1 H, was 5 O) 1.70 0.08 0.00", "O 141 (Ga2Zn2, was GaZn3) 2.36 -0.46 -0.41", "O 75 (Ga2Zn) 2.53 -0.25 -0.10", "O 107 (GaZn2) 2.58 -0.72 -0.14", "O 133 (InGaZn2) 2.68 -0.20 -0.14", "Zn 62 (4 O) 2.79 -0.11 -0.01", "O 162 (Ga2Zn) 3.00 0.25 -0.34", "O 165 (InGaZn) 3.01 -0.05 0.10", "Ga 45 (4 O) 3.07 -0.43 -0.01", "Zn 60 (6 O) 3.18 -0.19 0.01", "O 137 (InGa2Zn) 3.21 -0.34 -0.23", "Ga 27 (4 O) 3.22 -0.18 -0.01", "Zn 67 (4 O) 3.23 0.20 -0.16", "O 74 (InZn3) 3.25 -0.41 0.26", "O 127 (In2GaZn) 3.33 0.18 -0.03", "Zn 50 (5 O) 3.38 -0.43 0.02", "In 10 (6 O) 3.52 -0.22 -0.20", "O 83 (In2GaZn) 3.54 -0.42 0.01", "In 14 (5 O) 3.60 0.35 0.01", "O 108 (InGaZn) 3.65 -0.41 0.02", "Zn 59 (4 O) 3.98 -0.40 0.12"]}, "initial-state_shifts_in_r²SCAN_of_the_cell's_96_O": {"mean_change_from_the_perfect_film_of_the_12_within_4_Å_eV": -0.12, "greatest_eV": {"here": 0.68, "at_the_same_sites_in_the_perfect_film": 0.68}, "number_over_+0.8_eV": {"here": 0, "at_the_same_sites_in_the_perfect_film": 0}}, "rough_addition_to_the_shifts_beside_the_defect_if_it_were_alone,_with_no_background_or_free_carriers,_as_a_point_charge_in_the_film's_calculated_static_permittivity_eV": -0.2, "mean_seconds_for_one_hole_on_16_vCPUs,_with_the_last_two_starting_from_r²SCAN's_orbitals": {"the start in PBEsol": 196, "r²SCAN": 350, "LAK": 374, "HSE06": 2070}, "run_times": ["r²SCAN ground state, with core levels and field gradients, in VASP, 2 runs (168 to 169 atoms): 502 to 1,248 s each on 16 vCPUs (AMD EPYC).", "single points with a core hole in r²SCAN, then LAK, then HSE06, in VASP, 2 runs (169 atoms): 2,271 to 3,712 s each on 16 vCPUs (AMD EPYC, Intel Xeon).", "LAK ground state, with core levels and field gradients, in VASP (169 atoms): 836 s on 16 vCPUs (AMD EPYC).", "HSE06 ground state, with core levels and field gradients, in VASP (169 atoms): 3,035 s on 16 vCPUs (AMD EPYC)."]}